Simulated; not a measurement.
{"formula": "Y4Sc3", "space_group": "R-3", "property": "magnetic ground state among collinear orders", "method": {"name": "r²SCAN", "program": "dft", "known_error": "On metals with no moment on V to Ni or in an f shell in our tests, it told rightly whether a magnet has a net moment or is an antiferromagnet in 4 of 7, gave moments to 7 of 18 that have no magnetic order, and made weak magnets' moments several times too large. Its competing phases and elements may have used any of our builds. Put on one zero, their energies agreed within 0.13 meV per atom in nine of ten, but about one magnetic run in fifty ended in another state."}, "notes": ["The moments are spins alone, and a site's is that within a sphere whose radius is about 0.4 of its atom's shortest bond.", "A label such as Y1 counts that element's sites, in the structure's order.", "The polarisation is averaged over about 0.1 eV."], "caution": "Some of these results are doubtful; see the notes after them.", "structure": {"cell": {"a": 14.551, "c": 6.776}, "sites": [["Y", "3a", 0, 0, 0], ["Y", "3b", 0, 0, 0.5], ["Y", "18f", 0.0537, 0.2485, 0.2045], ["Sc", "18f", 0.056, 0.2439, 0.7046]], "relaxed_in": "r²SCAN", "starting_structure": "a calculated one from the Alexandria database"}, "values": {"magnetic_order": "ferromagnetic", "kind_of_order_is_decided_in_this_method": false, "net_moment_μB_per_formula_unit": 1.94, "magnetisation_T": 0.11, "site_moments_μB": {"Y1": 0.19, "Y2": 0.05, "Y3": 0.13, "Sc": 0.2}, "spin_polarisation_at_fermi_level_percent": 22, "list_of_orders": [{"order": "parallel spins", "energy_meV_per_magnetic_atom": 0}, {"order": "spins opposed in all of the Sc–Sc pairs at 5.72 Å (0.3 μB on only 1/3 of the Sc)", "energy_meV_per_magnetic_atom": 0.1}, {"order": "spins opposed in 2/3 of the Sc–Sc pairs at 3.92 Å and none at 5.72 Å (no moment on Y)", "energy_meV_per_magnetic_atom": 1.1}, {"order": "spins opposed in all of the Sc–Sc pairs at 3.92 Å and all at 5.72 Å", "energy_meV_per_magnetic_atom": 2.0}]}, "ground_state": {"method": "r²SCAN", "program": "dft", "energy_above_hull_meV_per_atom": 111}, "notes_on_the_results": {"notes": ["By their coarse meshes of k-points, the list's energies can be several meV off.", "The magnetic order is undecided, since the lowest states are too close to rank with confidence. One of them has opposed spins and no net moment, and the values are for another. DFT often gives a metal weak moments that the real one lacks, so this one's may not be real.", "No state is clearly lower than this one, of those found from 18 collinear starts. The list's distances and energies, per magnetic atom, are from rougher runs with fewer k-points, on the structure relaxed from parallel spins. With the full k-points, and relaxed only where that promised a gain, the best other state lies 0.1 meV per magnetic atom higher. The list leaves out the state without moments, which lies at +9.5. One rougher run, whose opposed spins are slight within the atomic spheres, ended 0.2 meV per magnetic atom below parallel spins, and isn't counted among the other states. The atoms that count as magnetic here are 7/8 of the Y and all of the Sc."]}}